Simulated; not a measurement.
{"formula": "KNaCe2Se4", "space_group": "P2/m", "property": "relaxed structure and formation energy", "method": {"name": "r²SCAN+rVV10", "program": "dft"}, "notes": ["A learned potential took the relaxation's first steps, and DFT finished it. No distortion of lower symmetry was looked for, except any that an order of spins or orbitals brings, so the crystal may be unstable against one.", "The hull is built from a list of measured and predicted phases of these elements, in the same method. Most of those were relaxed by a learned potential and then loosely by DFT, which in a few left the potential's cell as it was.", "A label such as Ce1 counts that element's sites, in the structure's order.", "The formation energy is relative to bcc K, bcc Na, fcc Ce and trigonal Se.", "Our list of phases has no other structure of this formula, so none was compared.", "r²SCAN leaves the 4f electron of trivalent Ce at the Fermi level, which can make an insulator a metal. A partly filled 4f shell has several states in r²SCAN, and a calculation can end in one that is up to 0.1 eV per atom above the lowest.", "Its gap is called direct or indirect in the zone of the magnetic cell, which is twice as large as the crystal's primitive cell and folds its bands.", "r²SCAN+rVV10 can choose the wrong magnetic order, or give one to a crystal that really has none.", "The moment on Ce is the spin alone, without the orbital moment, which opposes the spin and is usually larger."], "caution": "Some of these results are doubtful; see the notes after them.", "values": {"formation_energy_eV_per_atom": -1.973, "energy_above_hull_meV_per_atom": 15, "cohesive_energy_eV_per_atom": 4.67, "band_gap_eV": 0.84, "gap_is_direct": false, "least_direct_gap_eV": 0.85, "density_g_per_cm3": 4.63, "volume_Å3_per_atom": 29.49, "magnetic_order": "antiferromagnetic", "kind_of_order_is_decided_in_this_method": false, "net_moment_μB_per_formula_unit": 0.0, "dimensions_of_bonding": 3, "is_polar": false, "nearest_neighbours_Å": {"Ce–Se": 2.97, "Na–Se": 3.18, "K–Se": 3.21}, "neighbours": {"K": "6 Se (2 at 3.21 and 4 at 3.22 Å) [KSe₆ octahedron, angles 85 to 95°]", "Na": "6 Se (4 at 3.18 and 2 at 3.20 Å) [NaSe₆ octahedron, angles 85 to 95°]", "Ce1": "6 Se (2 at 3.00 and 4 at 3.01 Å) [CeSe₆ octahedron, angles 86 to 94°]", "Ce2": "6 Se at 2.97 Å [CeSe₆ octahedron, angles 86 to 94°]", "Se1": "3 Ce (1 at 2.97 and 2 at 3.01 Å), 2 Na at 3.18 Å and 1 K at 3.21 Å", "Se2": "3 Ce (2 at 2.97 and 1 at 3.00 Å), 1 Na at 3.20 Å and 2 K at 3.22 Å"}, "lowest_mixture_of_other_formulas": [{"formula": "KCeSe2", "space_group": "R-3m", "share_of_atoms": 0.5, "formation_energy_eV_per_atom": -2.028, "structure_is_by_analogy": true}, {"formula": "NaCeSe2", "space_group": "R-3m", "share_of_atoms": 0.5, "formation_energy_eV_per_atom": -1.948, "structure_is_from": "the Materials Project"}], "energy_above_that_mixture_meV_per_atom": 15}, "structure": {"cell": {"a": 7.521, "b": 4.341, "c": 7.653, "beta": 109.2}, "sites": [["K", "1a", 0, 0, 0], ["Na", "1e", 0.5, 0.5, 0], ["Ce", "1f", 0, 0.5, 0.5], ["Ce", "1g", 0.5, 0, 0.5], ["Se", "2m", 0.2461, 0, 0.7271], ["Se", "2n", 0.2622, 0.5, 0.2777]], "relaxed_in": "r²SCAN+rVV10", "before_relaxation": {"source": "a calculated one from the Alexandria database", "space_group": "P2/m", "cell": {"a": 7.529, "b": 4.345, "c": 7.779, "beta": 108.92}, "sites": [["K", "1a", 0, 0, 0], ["Na", "1e", 0.5, 0.5, 0], ["Ce", "1f", 0, 0.5, 0.5], ["Ce", "1g", 0.5, 0, 0.5], ["Se", "2m", 0.2456, 0, 0.7232], ["Se", "2n", 0.2641, 0.5, 0.2821]]}}, "notes_on_the_results": {"notes": ["The lowest orders that were compared lie within 1 meV per magnetic atom of each other, so in this method the crystal would order only below about 10 K, if at all, unless other pairs of spins couple more strongly.", "Through its 6 Se, Na shares edges with 2 Na and 6 Ce, and corners with 6 Ce. Through its 6 Se, Ce1 shares edges with 2 Na and 6 Ce, and corners with 6 Na. Through its 6 Se, Ce2 shares edges with 4 Na and 6 Ce. That count leaves out K.", "The magnetic order is undecided, since the lowest states are too close to rank with confidence.", "The gap depends on the order: in r²SCAN+rVV10 and on the same k-points, another state, with a net moment of 2.0 μB per formula unit, has a gap that is 0.07 eV narrower.", "Beside the open 4f shell of trivalent Ce, the gap in r²SCAN+rVV10 usually opens at the 4f levels, and one of this size was typically a third of HSE06's in our tests."], "on_the_method": {"known_error": "On compounds with a large volume per atom in our tests, it missed measured formation enthalpies by 0.06 eV per atom and volumes by 1.7% on average. Its competing phases and elements may have used any of our builds. Put on one zero, their energies agreed within 0.13 meV per atom in nine of ten, but about one magnetic run in fifty ended in another state."}}, "run_times": {"relaxation_and_ground_state": ["The learned potential PET-MAD, first guess at the structure, which DFT may not use (8 atoms): 10 s on 4 vCPUs (AMD EPYC).", "r²SCAN+rVV10 single point, 4 runs (8 atoms, spin-polarised): from 49 s (80 k-points, light settings) to 96 s (48 k-points) on 4 vCPUs (Intel Xeon), summing to 4.8 min.", "r²SCAN+rVV10 single point, 12 runs (spin-polarised): from 34 s (16 atoms, 40 k-points, light settings) to 7.9 min (16 atoms, 120 k-points) on 16 vCPUs, summing to 21 min.", "r²SCAN+rVV10 relaxation (8 atoms, 80 k-points, spin-polarised, 6 steps): 2.6 min on 16 vCPUs (Intel Xeon).", "r²SCAN+rVV10 single point (8 atoms, 80 k-points, light settings): 10 s on 4 vCPUs (Intel Xeon).", "r²SCAN+rVV10 single point with band energies, 2 runs (16 atoms, 120 k-points, spin-polarised): 7.2 min (bands at 64 k-points) and 9.8 min (bands at 101 k-points) on 16 vCPUs (Intel Xeon).", "Together these used 11 vCPU-hours."]}}